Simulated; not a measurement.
{"formula": "Ba2MgB2S6", "space_group": "C2/m", "property": "elastic stiffness", "method": {"name": "r²SCAN, from the stresses under strains of about 1% with the atoms relaxed, at 0 K", "program": "dft", "known_error": "In our tests of r²SCAN on semiconductors and insulators without moments, the bulk modulus was typically 6% from the measured one (167 crystals), and the shear modulus 4%, mostly too high (57)."}, "notes": ["The constants are the independent ones, in Voigt's notation, with x along a and y in the plane of a and b.", "The first three moduli are a polycrystal's, as Hill's means of Reuss's and Voigt's bounds, and they give the sound speeds and the Debye temperature. The hydrostatic bulk modulus is a single crystal's, in the limit of zero pressure. The minimum conductivity is Cahill's estimate of what vibrations alone would carry in the same solid fully disordered, at high temperature, and isn't the crystal's.", "An elastically stable crystal can still have unstable vibrations.", "The remaining notes are on the crystal's structure and ground state.", "The gap in r²SCAN is typically 20 to 30% too narrow, by our tests."], "caution": "Some of these results are doubtful; see the notes after them.", "values": {"bulk_modulus_GPa": 44.6, "shear_modulus_GPa": 18.7, "young_modulus_GPa": 49.3, "poisson_ratio": 0.32, "elastically_stable": true, "elastic_constants_GPa": {"C11": 96.1, "C12": 25.4, "C13": 19.2, "C22": 140, "C23": 24.9, "C33": 55.9, "C44": 4.9, "C55": 13.1, "C66": 33.4, "C15": 3.2, "C25": -0.4, "C35": -3.1, "C46": 4.3}, "density_g_per_cm3": 3.41, "hydrostatic_bulk_modulus_GPa": 41.3, "bulk_modulus_bounds_GPa": [41.3, 47.8], "shear_modulus_bounds_GPa": [12.3, 25.1], "universal_anisotropy_index": 5.3, "bulk_over_shear_modulus": 2.38, "young_moduli_along_x_y_z_GPa": [86.0, 125, 48.1], "linear_compressibilities_along_x_y_z_per_TPa": [6.6, 3.44, 14.2], "longitudinal_sound_speed_km_per_s": 4.51, "transverse_sound_speed_km_per_s": 2.34, "mean_sound_speed_km_per_s": 2.62, "debye_temperature_K": 276, "minimum_lattice_thermal_conductivity_W_per_m_K": 0.64}, "structure": {"cell": {"a": 11.452, "b": 6.45, "c": 7.671, "beta": 118.28}, "sites": [["Ba", "4i", 0.2078, 0, 0.7048], ["Mg", "2a", 0, 0, 0], ["B", "4i", 0.4462, 0, 0.2342], ["S", "4i", 0.272, 0, 0.1652], ["S", "8j", 0.0383, 0.2572, 0.2775]], "relaxed_in": "r²SCAN", "starting_structure": "a calculated one from the Alexandria database"}, "ground_state": {"method": "r²SCAN", "program": "dft", "energy_above_hull_meV_per_atom": 38, "magnetic_order": "none"}, "notes_on_the_results": {"notes": ["The crystal is so anisotropic that its polycrystal's shear modulus, and what follows from that, is only a rough guide."]}, "run_times": {"this_property": ["r²SCAN relaxation in a fixed cell for the elastic constants, 9 runs (11 atoms, 72 k-points): from 7 s (4 steps) to 16 s (6 steps) on 16 vCPUs (AMD EPYC), summing to 97 s."]}}